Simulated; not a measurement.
{"material": "amorphous SiO₂/largely crystalline HfO₂ with an oxide layer of 50% Ga and 50% In, at 10.9×10¹⁴ cations/cm²", "family": "thinner and thicker dipole layers between amorphous silica and largely crystalline hafnia", "design": {"dopant": "In", "codopant": "Ga", "share": 50, "cations": 12}, "added_cations_1e14_per_cm2": {"Ga": 5.44, "In": 5.44}, "method": "Learned potentials made this structure. NEP89 quenched the two films, and PET-MAD relaxed them, and then, with every mass set to 25 u, melted the middle of the stack at 5000 K, held it at 3200 K for 4.5 ps, cooled it to 1400 K in 9 ps and then to 100 K, and relaxed it. r²SCAN at 500 eV (PAW, Γ point, dipole correction) then relaxed it for up to 12 steps, towards 0.12 eV/Å. Atoms tagged 0 stayed where the potentials put them, and those tagged 2 moved as one body. The undoped stacks' and crystalline oxides' values were calculated beforehand in the DFT code, with the same PAW files. A threshold shift is the vacuum step of a blank, which is the same stack with a layer of HfO₂, less this stack's. The blank's layer has as many cations as this one. What HSE06 adds to the blank is taken from a blank with eight. No cell was tested for whether bonds still join the silica to the hafnia.", "check_against_measurements": "At this dose the method failed its check. With La, Al and Y, mean shifts from the blank were 0.37 V off, where predicting no shift gives 0.29, though the three came out in the measured order. From the stack with no layer, which wasn't the check's zero, they were 0.20 V off. The measured values were interpolated or scaled from other doses, and the other elements and quantities are unchecked at this one. No measured shift was compared for Ga. No measured shift was compared for In.", "limits": "There is no silicon channel, gate metal or fixed charge, and the layer was put at the interface by hand. The potentials have no explicit long-range electrostatics. PET-MAD's energies favour large dipoles more than r²SCAN's do, so it probably exaggerates differences between layers. The slab's free faces can set its gap. The melt's height is fixed by an assumed volume for each oxide, which the added thickness mostly repeats.", "note": "This is one small glass. Its step scatters from glass to glass by 0.6 to 1.2 V, depending on the layer, so only the mean of many is a prediction. A state's shares are as the DFT code divides it among the atoms, and another division would give other shares.", "zero_of_the_shifts": "The blank only adds HfO₂ to HfO₂, which should shift nothing, yet its vacuum step lies 0.41 ± 0.05 V from that of the stack with no layer, for an unknown cause. So the zero of these shifts is unsure by about that much, and those from the blank were mostly more negative than the measured ones. This layer's mean shift is negative from the blank and positive from the stack with no layer, so the calculation doesn't show which way it moves a threshold.", "threshold_shift_of_all_cells_V": {"mean": -0.045, "standard_error": 0.074, "cells": 126, "mean_from_the_stack_with_no_layer": 0.359}, "r2SCAN": {"vacuum_step_hafnia_less_silica_eV": -2.127, "slab_gap_eV": 2.923, "highest_filled_state_shares": {"O": 0.95, "Si": 0.02, "Hf": 0.01, "In": 0.02, "Ga": 0.01}, "lowest_empty_state_shares": {"O": 0.54, "Si": 0.03, "Hf": 0.02, "In": 0.32, "Ga": 0.09}, "threshold_shift_V": -0.664, "largest_force_left_eV_per_angstrom": 0.883, "dopants": {"Ga": {"effective_coordination_number": 4.01, "oxygen_bond_angstrom": 1.863, "share_of_its_oxygens_on_Si": 0.55, "share_of_its_oxygens_on_Hf": 0.32}, "In": {"effective_coordination_number": 5.38, "oxygen_bond_angstrom": 2.168, "share_of_its_oxygens_on_Si": 0.48, "share_of_its_oxygens_on_Hf": 0.48}}, "Si_O_Si_bridges": 39, "oxygens_on_one_Si": 19, "O_O_bonds": 0}, "structure_from_the_learned_potentials": {"cell_angstrom": [10.5, 10.5, 30.0], "elements": "O O O O O O Si O O O O Si O Si O O O O O O Si Si O O O Si O O Si Si O O Si O O O Si Si O O O Si O Si O Si O O O O O Si Si Si O O Si Si O Si O Si O Si O O O Si O O O Si O Hf Hf O O Hf O Hf Hf O O Hf O O Hf O O O O O Hf Hf Hf O O O O O O Hf O Hf O O O Hf O Hf O Hf Hf Hf O O Hf O O O O O O Hf O O O O O O O O Hf O O O Hf Hf O O Hf Hf O O In O Ga In O O O In O Ga O In O Ga O O O O O Ga In In O Ga O O O Ga O O", "tags": "011100101001001010101011100101000010110010110100011001110010010011011101122211221122222221111111222122221222111221111121211112221121122121222111111111111111111111111111111111", "positions_angstrom": [[5.513, 0.102, 5.636], [9.824, 0.641, 9.984], [10.153, 6.505, 12.422], [5.754, 6.93, 10.686], [1.048, 9.253, 6.399], [4.401, 6.578, 8.524], [4.307, 3.528, 9.724], [0.268, 1.223, 5.594], [5.01, 1.65, 17.557], [9.171, 1.807, 7.58], [7.974, 6.078, 5.466], [4.479, 0.09, 17.043], [6.774, 4.021, 6.445], [9.333, 6.546, 8.208], [6.693, 2.127, 12.111], [2.059, 8.61, 8.713], [10.099, 8.802, 11.04], [5.366, 3.629, 8.526], [9.24, 6.693, 9.849], [2.837, 3.448, 9.086], [5.028, 7.74, 9.49], [8.251, 4.642, 6.245], [4.554, 2.177, 10.555], [7.959, 7.873, 12.095], [4.64, 0.514, 12.434], [6.03, 10.327, 8.65], [4.247, 4.987, 6.482], [6.302, 0.27, 10.196], [10.263, 1.562, 8.733], [2.46, 8.704, 10.273], [8.074, 7.434, 7.653], [4.642, 2.486, 6.227], [9.298, 1.867, 5.96], [9.106, 3.44, 5.523], [3.43, 6.837, 15.291], [2.879, 0.58, 6.134], [5.607, 1.249, 11.314], [5.314, 5.684, 11.654], [4.71, 0.629, 8.109], [7.489, 8.835, 5.539], [7.125, 3.593, 14.293], [4.408, 0.924, 6.519], [4.067, 8.822, 10.249], [3.51, 5.602, 14.22], [7.22, 0.104, 7.596], [7.364, 3.527, 12.67], [5.75, 8.758, 8.412], [9.016, 5.047, 7.634], [2.831, 7.26, 6.578], [1.206, 4.948, 10.597], [1.797, 10.128, 10.831], [1.318, 0.357, 6.515], [1.547, 7.996, 7.305], [1.532, 3.486, 10.084], [4.337, 4.748, 10.763], [2.115, 7.54, 11.264], [7.268, 7.373, 6.22], [4.265, 6.544, 6.902], [6.222, 8.798, 13.881], [5.257, 3.793, 6.914], [1.049, 0.831, 8.052], [7.755, 8.312, 13.69], [5.643, 7.14, 6.26], [7.098, 10.354, 5.984], [1.72, 2.5, 11.382], [6.625, 4.818, 12.016], [0.276, 7.023, 7.588], [0.127, 10.298, 11.108], [1.937, 5.477, 13.626], [0.229, 3.002, 9.257], [8.124, 0.929, 5.322], [9.302, 7.415, 11.327], [0.485, 0.418, 15.757], [0.508, 1.876, 24.247], [0.509, 7.131, 24.245], [5.761, 3.029, 24.669], [3.108, 9.537, 16.761], [4.149, 0.755, 20.594], [9.262, 8.28, 24.67], [9.26, 9.716, 23.141], [0.432, 0.703, 20.574], [8.979, 9.399, 17.04], [2.254, 8.278, 24.671], [7.508, 7.132, 24.25], [7.508, 0.627, 22.661], [4.008, 0.626, 22.658], [2.259, 4.465, 23.148], [5.759, 8.28, 24.678], [9.259, 5.838, 24.619], [9.024, 7.092, 20.194], [5.907, 1.885, 20.524], [0.922, 7.582, 19.386], [7.529, 0.276, 17.232], [5.714, 8.524, 19.253], [7.563, 0.672, 20.526], [2.229, 2.981, 17.139], [7.512, 3.353, 22.854], [4.009, 5.878, 22.663], [0.512, 5.869, 22.666], [8.628, 5.106, 16.373], [0.51, 3.344, 22.856], [4.008, 7.129, 24.25], [5.756, 0.589, 24.615], [2.258, 9.714, 23.14], [1.78, 2.197, 14.07], [0.509, 8.593, 22.847], [2.262, 5.836, 24.62], [5.76, 4.469, 23.144], [3.576, 2.442, 19.756], [5.519, 3.213, 18.956], [3.84, 7.609, 19.353], [5.758, 9.717, 23.146], [9.262, 4.467, 23.147], [7.452, 5.878, 20.484], [7.51, 9.633, 19.159], [9.247, 4.68, 21.014], [2.214, 3.725, 18.924], [5.712, 9.862, 20.979], [2.257, 3.026, 24.676], [5.706, 4.618, 20.931], [4.009, 3.352, 22.859], [0.358, 4.773, 18.907], [2.25, 5.094, 20.857], [4.161, 5.966, 20.512], [4.078, 4.741, 18.893], [9.258, 0.586, 24.614], [4.01, 8.6, 22.861], [0.508, 0.619, 22.662], [7.708, 1.689, 18.678], [9.323, 9.907, 21.013], [7.508, 5.879, 22.666], [4.692, 0.656, 15.388], [0.882, 2.292, 15.889], [9.259, 3.028, 24.674], [5.757, 5.838, 24.618], [8.767, 9.512, 14.122], [7.509, 1.883, 24.243], [0.32, 6.01, 20.474], [7.508, 8.6, 22.859], [2.257, 0.584, 24.612], [4.008, 1.879, 24.244], [9.365, 3.226, 19.134], [2.309, 10.256, 20.964], [5.886, 7.191, 20.807], [0.136, 2.735, 12.801], [8.901, 3.554, 12.25], [8.491, 3.329, 15.724], [9.91, 6.035, 14.65], [9.177, 1.911, 20.688], [9.752, 2.71, 17.204], [5.838, 9.615, 17.173], [2.439, 0.766, 12.713], [6.768, 6.852, 18.476], [7.162, 5.468, 17.355], [0.569, 10.191, 18.863], [9.539, 8.727, 19.02], [0.64, 7.928, 15.347], [4.861, 9.916, 13.959], [4.06, 4.198, 14.777], [0.187, 0.568, 12.52], [4.452, 6.116, 12.947], [10.148, 3.705, 14.761], [8.124, 7.014, 14.586], [2.477, 8.389, 15.248], [2.318, 8.99, 18.752], [5.41, 2.806, 15.491], [0.863, 2.429, 19.691], [10.003, 9.435, 15.442], [4.164, 10.179, 18.851], [7.573, 4.372, 19.054], [3.042, 9.482, 13.847], [1.428, 6.06, 11.969], [6.027, 4.043, 17.095], [7.494, 1.726, 15.909]]}, "structure_after_r2SCAN": {"cell_angstrom": [10.5, 10.5, 30.0], "elements": "O O O O O O Si O O O O Si O Si O O O O O O Si Si O O O Si O O Si Si O O Si O O O Si Si O O O Si O Si O Si O O O O O Si Si Si O O Si Si O Si O Si O Si O O O Si O O O Si O Hf Hf O O Hf O Hf Hf O O Hf O O Hf O O O O O Hf Hf Hf O O O O O O Hf O Hf O O O Hf O Hf O Hf Hf Hf O O Hf O O O O O O Hf O O O O O O O O Hf O O O Hf Hf O O Hf Hf O O In O Ga In O O O In O Ga O In O Ga O O O O O Ga In In O Ga O O O Ga O O", "tags": "011100101001001010101011100101000010110010110100011001110010010011011101122211221122222221111111222122221222111221111121211112221121122121222111111111111111111111111111111111", "positions_angstrom": [[5.513, 0.102, 5.636], [9.865, 0.556, 9.949], [10.311, 6.409, 12.49], [5.933, 6.89, 10.566], [1.048, 9.253, 6.399], [4.401, 6.578, 8.524], [4.321, 3.577, 9.726], [0.268, 1.223, 5.594], [5.591, 1.701, 17.125], [9.171, 1.807, 7.58], [7.974, 6.078, 5.466], [4.921, 0.125, 16.695], [6.774, 4.021, 6.445], [9.333, 6.546, 8.208], [6.661, 2.033, 12.264], [2.059, 8.61, 8.713], [9.888, 8.747, 11.14], [5.366, 3.629, 8.526], [9.329, 6.583, 9.87], [2.837, 3.448, 9.086], [5.077, 7.707, 9.472], [8.251, 4.642, 6.245], [4.642, 2.268, 10.584], [7.98, 7.396, 12.222], [4.668, 0.355, 12.224], [6.03, 10.327, 8.65], [4.247, 4.987, 6.482], [6.372, 0.307, 10.16], [10.263, 1.562, 8.733], [2.448, 8.47, 10.256], [8.074, 7.434, 7.653], [4.642, 2.486, 6.227], [9.298, 1.867, 5.96], [9.106, 3.44, 5.523], [3.825, 6.825, 15.305], [2.879, 0.58, 6.134], [5.647, 1.25, 11.28], [5.481, 5.656, 11.536], [4.71, 0.629, 8.109], [7.489, 8.835, 5.539], [7.503, 3.782, 14.054], [4.408, 0.924, 6.519], [4.052, 8.648, 10.328], [3.859, 5.638, 14.176], [7.22, 0.104, 7.596], [7.536, 3.447, 12.44], [5.75, 8.758, 8.412], [9.016, 5.047, 7.634], [2.831, 7.26, 6.578], [1.215, 4.292, 11.207], [1.718, 9.753, 10.978], [1.318, 0.357, 6.515], [1.547, 7.996, 7.305], [1.586, 3.164, 10.058], [4.319, 4.833, 10.732], [2.044, 7.094, 10.9], [7.268, 7.373, 6.22], [4.265, 6.544, 6.902], [6.334, 8.714, 13.83], [5.257, 3.793, 6.914], [1.049, 0.831, 8.052], [7.793, 8.089, 13.722], [5.643, 7.14, 6.26], [7.098, 10.354, 5.984], [1.763, 1.834, 10.964], [6.731, 4.656, 11.712], [0.276, 7.023, 7.588], [0.072, 10.195, 11.136], [2.257, 5.575, 13.703], [0.219, 3.025, 9.207], [8.124, 0.929, 5.322], [9.355, 7.243, 11.376], [1.06, 0.294, 15.268], [1.047, 1.957, 23.791], [1.048, 7.212, 23.789], [6.3, 3.11, 24.213], [3.539, 9.542, 16.487], [4.697, 0.888, 20.165], [9.801, 8.362, 24.214], [9.798, 9.797, 22.685], [0.955, 0.826, 20.124], [9.422, 9.542, 16.689], [2.792, 8.36, 24.215], [8.047, 7.214, 23.794], [8.047, 0.708, 22.205], [4.547, 0.708, 22.202], [2.798, 4.546, 22.692], [6.298, 8.361, 24.222], [9.798, 5.92, 24.163], [9.555, 7.144, 19.704], [6.433, 1.981, 20.147], [1.42, 7.67, 18.974], [7.918, 0.37, 16.835], [6.238, 8.573, 18.814], [8.067, 0.756, 20.084], [2.694, 2.909, 16.712], [8.051, 3.434, 22.398], [4.548, 5.959, 22.207], [1.051, 5.951, 22.21], [9.302, 5.046, 16.162], [1.049, 3.425, 22.4], [4.547, 7.21, 23.794], [6.295, 0.67, 24.159], [2.796, 9.795, 22.684], [2.168, 2.265, 13.646], [1.048, 8.675, 22.391], [2.8, 5.918, 24.164], [6.299, 4.55, 22.688], [4.117, 2.54, 19.316], [6.19, 3.34, 18.545], [4.35, 7.708, 18.98], [6.297, 9.798, 22.69], [9.801, 4.548, 22.691], [7.995, 5.928, 19.995], [7.996, 9.706, 18.753], [9.81, 4.771, 20.568], [2.778, 3.777, 18.432], [6.229, 9.936, 20.543], [2.796, 3.107, 24.22], [6.23, 4.68, 20.489], [4.548, 3.433, 22.403], [0.905, 4.85, 18.407], [2.79, 5.173, 20.392], [4.692, 6.018, 20.042], [4.646, 4.824, 18.408], [9.796, 0.667, 24.158], [4.548, 8.682, 22.405], [1.047, 0.701, 22.206], [8.079, 1.794, 18.25], [9.846, 9.995, 20.571], [8.046, 5.96, 22.21], [4.967, 0.667, 15.064], [1.318, 2.209, 15.476], [9.798, 3.109, 24.218], [6.296, 5.919, 24.162], [9.0, 9.151, 13.941], [8.048, 1.964, 23.787], [0.867, 6.052, 20.002], [8.047, 8.682, 22.403], [2.796, 0.665, 24.156], [4.547, 1.96, 23.788], [9.893, 3.33, 18.652], [2.837, 10.319, 20.508], [6.44, 7.236, 20.327], [0.329, 2.722, 12.442], [8.976, 3.251, 11.811], [8.904, 3.29, 15.382], [10.17, 6.229, 14.662], [9.692, 1.988, 20.175], [10.204, 2.57, 16.832], [6.286, 9.638, 16.758], [2.497, 0.538, 12.594], [7.286, 6.904, 17.975], [7.617, 5.785, 16.547], [1.069, 10.306, 18.433], [10.047, 8.833, 18.619], [0.916, 7.894, 15.199], [4.988, 9.842, 13.738], [4.427, 4.22, 14.636], [0.147, 0.505, 12.524], [4.771, 6.174, 12.891], [10.468, 3.422, 14.386], [8.058, 6.872, 14.829], [2.793, 8.318, 15.149], [2.822, 9.1, 18.488], [5.824, 2.829, 15.178], [1.424, 2.559, 19.316], [10.365, 9.483, 15.085], [4.684, 10.299, 18.44], [8.075, 4.346, 18.727], [3.207, 9.284, 13.642], [1.577, 5.85, 12.06], [6.68, 4.164, 16.638], [7.931, 1.68, 15.394]]}, "run_times": ["melt and quench of 2 cells with the learned potential PET-MAD, 64 runs (174 atoms): 2,272 to 5,808 s each on 4 vCPUs (AMD EPYC, Intel Xeon).", "r²SCAN relaxation, 127 runs (174 atoms): 98 to 1,355 s each on 16 vCPUs (AMD EPYC, Intel Xeon).", "HSE06 single point, 4 runs (174 atoms): 565 to 763 s each on 16 vCPUs (AMD EPYC)."]}